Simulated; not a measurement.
{"formula": "As2Te3", "space_group": "C2/m", "property": "a dopant's or impurity's charge states, levels and formation energy", "of": {"defect": "interstitial P"}, "series": ["Guests between the atoms in As2Te3 (C2/m)", "P between the atoms in different crystals"], "results": {"r²SCAN+rVV10": {"method": {"name": "r²SCAN+rVV10 supercell at one k-point, searched from several starting structures in PBEsol, corrected for its size, and set against HSE06's band edges", "program": "VASP 6.6.1 for the supercells and the alignment of the band edges, and our DFT code for the host's permittivities, gap in HSE06 and competing phases, with our own scripts for the search, the relaxations and the size correction", "known_error": "As it's run here, against 10 measured levels of interstitials (all in Si or Ge), this method was 0.08 eV off on average, or 7% of the gap (18% at worst), where guessing mid-gap is 27% off. Any that it didn't find in the gap (2) count as at its edge. That passed our mark. For impurities of all sorts it missed our pass mark in Ge, since it lacked over a fifth of the levels and it often mistook the change from one guest to another: 29 levels were 24% of the gap off on average, and mostly too high. The tests of the method as it's run here weren't blind: the calculation, and our rules for which values count, were refined after results on those cases had been seen, though nothing was fitted to them. Formation energies were checked only for 8 interstitial 3d metals in Si, and were 0.43 eV (16%) from measured ones on average, and mostly too low.", "formation_energies": "They are VASP's, and aren't shifted to our DFT code's, since no repeat in that code gave one. Only one of the host's elements is set by our DFT code's formation energy of the host. VASP's PAW files here are lighter, and on 247 binary compounds such files' formation energies differed from our DFT code's by 2% on average, but by up to 0.6 eV an ion in oxides."}, "values": {"stable_charges": null, "transition_levels": null, "formation_energy_with_fermi_level_at_valence_band_top_eV": null, "formation_energy_with_fermi_level_in_mid_gap_eV": null}}, "HSE06": {"method": {"name": "HSE06 supercell at one k-point, with the atoms relaxed from where r²SCAN+rVV10 left them after a search in PBEsol, and also from where the other hybrid did, and corrected for its size", "program": "Our DFT code, after the semilocal runs in VASP 6.6.1, with our own scripts for the search, the relaxations and the size correction", "known_error": "As it's run here, against 9 measured levels of interstitials (all in Si or Ge), this method was 0.13 eV off on average, or 12% of the gap (28% at worst), where guessing mid-gap is 26% off. Any that it didn't find in the gap (2) count as at its edge. That missed our pass mark, since it lacked over a fifth of the levels. It gave no value for 1 more. For impurities of all sorts it missed our pass mark in Ge, since it lacked over a fifth of the levels and it often mistook the change from one guest to another: 30 levels were 24% of the gap off on average, and mostly too high. The tests of the method as it's run here weren't blind: the calculation, and our rules for which values count, were refined after results on those cases had been seen, though nothing was fitted to them."}, "values": {"stable_charges": null, "transition_levels": null}}, "DD-RSH-CAM": {"method": {"name": "DD-RSH-CAM supercell at one k-point, with the atoms relaxed from where r²SCAN+rVV10 left them after a search in PBEsol, and also from where the other hybrid did, and corrected for its size", "program": "Our DFT code, after the semilocal runs in VASP 6.6.1, with our own scripts for the search, the relaxations and the size correction", "known_error": "As it's run here, against 9 measured levels of interstitials (all in Si or Ge), this method was 0.23 eV off on average, or 20% of the gap (54% at worst), and mostly too high, where guessing mid-gap is 26% off. Any that it didn't find in the gap (2) count as at its edge. That missed our pass mark, since it lacked over a fifth of the levels. It gave no value for 1 more. For impurities of all sorts it missed our pass mark in Ge, since it lacked over a fifth of the levels and it often mistook the change from one guest to another: 30 levels were 23% of the gap off on average, and mostly too high. The tests of the method as it's run here weren't blind: the calculation, and our rules for which values count, were refined after results on those cases had been seen, though nothing was fitted to them."}, "values": {"stable_charges": null, "transition_levels": null}}}, "explaining_quantities": {"about": "These are for the first supercell, and the charges that came out stable, except those whose energy is only an estimate. Each functional relaxes from the last one's structure, and stops once it's predicted to gain under 8 meV more (16 in r²SCAN, after its first step), so distances may be a few hundredths of an Å off its own minimum, or still the last one's. One k-point can split bonds that should be equal, by as much as 6% for a soft centre in a narrow gap, and so a splitting of that size doesn't show a real distortion. A guest's move off its site may be false too. Orbitals are Kohn–Sham ones at the supercell's one k-point, which misses the band edges, and count from that functional's own valence-band top with no correction for the cell's charge, so they aren't transition levels. The nearest atoms needn't all be bonded.", "host_band_edges_on_r²SCAN+rVV10's_structure_with_the_mean_potentials_aligned": {"r²SCAN+rVV10": {"valence_band_top_eV": 0.0, "conduction_band_bottom_eV": 0.52}, "HSE06": {"valence_band_top_eV": -0.15, "conduction_band_bottom_eV": 0.61}}, "r²SCAN+rVV10": {"moments_and_shares": "within VASP's atomic spheres", "by_charge": {"+3": {"is_settled": false, "nearest_atoms_Å": {"Te": [2.52, 2.52], "As": [2.69, 2.7]}, "largest_move_of_a_host_atom_Å": 0.66, "the_cell's_moment_μB": 0, "highest_filled_orbital": {"eV": -0.21, "percent_on_the_guest": 0}, "lowest_empty_orbital": {"eV": 0.57, "percent_on_the_guest": 1}}, "-1": {"is_settled": false, "largest_move_of_a_host_atom_Å": 1.79, "the_cell's_moment_μB": 0, "highest_filled_orbital": {"eV": -0.03, "percent_on_the_guest": 2}, "lowest_empty_orbital": {"eV": 0.71, "percent_on_the_guest": 1}}}}, "HSE06": {"moments_and_shares": "Hirshfeld's and Voronoi's, in our DFT code", "by_charge": {"+3": {"is_settled": false, "nearest_atoms_Å": {"Te": [2.49, 2.5], "As": [2.72, 2.72]}, "largest_move_of_a_host_atom_Å": 0.67, "the_cell's_moment_μB": 0, "highest_filled_orbital": {"eV": -0.25, "percent_on_the_guest": 1}, "lowest_empty_orbital": {"eV": 0.85, "percent_on_the_guest": 1}}, "-1": {"is_settled": false, "largest_move_of_a_host_atom_Å": 1.81, "the_cell's_moment_μB": 0, "highest_filled_orbital": {"eV": -0.03, "percent_on_the_guest": 3}, "lowest_empty_orbital": {"eV": 0.98, "percent_on_the_guest": 1}}}}, "DD-RSH-CAM": {"moments_and_shares": "Hirshfeld's and Voronoi's, in our DFT code", "by_charge": {"+3": {"is_settled": false, "nearest_atoms_Å": {"Te": [2.51, 2.52], "As": [2.7, 2.7]}, "largest_move_of_a_host_atom_Å": 0.67, "the_cell's_moment_μB": 0, "highest_filled_orbital": {"eV": -0.23, "percent_on_the_guest": 1}, "lowest_empty_orbital": {"eV": 0.71, "percent_on_the_guest": 1}}, "-1": {"is_settled": false, "nearest_atoms_Å": {"Te": [2.48]}, "largest_move_of_a_host_atom_Å": 1.83, "the_cell's_moment_μB": 0, "highest_filled_orbital": {"eV": -0.06, "percent_on_the_guest": 3}, "lowest_empty_orbital": {"eV": 0.86, "percent_on_the_guest": 1}}}}}, "structure": {"host": {"relaxed_in": "r²SCAN+rVV10", "relaxed_by": "our DFT code", "cell": {"a": 14.613, "b": 4.022, "c": 9.989, "beta": 94.73}, "sites": [["As", "4i", 0.1175, 0, 0.4386], ["As", "4i", 0.2951, 0, 0.8586], ["Te", "4i", 0.1283, 0, 0.9679], ["Te", "4i", 0.2785, 0, 0.3361], ["Te", "4i", 0.4653, 0, 0.7121]], "starting_structure": "a measured one from the Crystallography Open Database"}, "defect_in_r²SCAN+rVV10": {"supercell_vectors_Å": [[-0.856, 0.0, 9.952], [7.307, -10.054, 0.024], [7.307, 10.054, 0.024]], "the_16_nearest_atoms_from_the_guest_by_charge_Å": {"+3, not settled": [["Te", 0.69, 0.0, 2.35], ["Te", 0.97, 2.06, -1.07], ["Te", 0.97, -2.06, -1.08], ["As", -1.67, -2.0, -0.68], ["As", -1.67, 2.0, -0.69], ["As", 0.4, 0.0, -3.39], ["Te", -2.55, 0.0, -2.35], ["As", 3.2, 0.0, 1.44], ["Te", -3.27, 0.0, 2.62], ["Te", 0.61, -3.93, 2.08], ["Te", 0.62, 3.94, 2.08], ["As", -4.27, -2.0, 1.15], ["As", -4.28, 2.0, 1.15], ["As", 1.4, -2.16, 4.18], ["As", 1.4, 2.17, 4.18], ["Te", 3.04, 0.0, -4.01]], "-1, not settled": [["As", 2.04, 0.03, -1.26], ["As", 0.42, -1.99, 1.38], ["Te", -1.9, 0.9, -1.27], ["As", 0.56, 1.94, 1.42], ["Te", 2.95, -2.09, 0.36], ["Te", 1.19, 0.02, 3.55], ["Te", 3.1, 2.1, 0.33], ["Te", -0.69, -3.82, -0.38], ["Te", -0.57, 3.88, -0.33], ["Te", -2.18, 2.04, 2.58], ["Te", 1.12, -1.9, -3.29], ["Te", -2.33, -1.92, 2.69], ["Te", 1.23, 2.03, -3.28], ["As", -1.34, 0.07, 4.19], ["Te", -2.79, -1.86, -2.89], ["As", 1.79, -3.99, -1.52]]}}}, "notes": {"on all the methods": ["Charges from +3 to −3 were calculated, in a supercell of 50 atoms whose images lie 10.0 Å apart. There, at one mean-value k-point, away from Γ, VASP relaxed 65 defect structures with PBEsol, and then, with r²SCAN+rVV10, the best at each charge that the defect held. A relaxation stops, often at its first step in the second functional, once it is predicted to gain under 4 meV more in the first or 8 meV in the second (16 after its first step), and that gain is counted. One that runs out of steps may have up to 50 meV left. The size correction (after Kumagai and Oba) uses a static permittivity of 21 to 140 by axis.", "Only its likeliest places were calculated, so a lower one may have been missed.", "A guest that takes a host atom's site, and leaves that atom between the others, can count as this defect too, but the search often misses such forms. The values aren't compared with those of the two as separate defects, which may cost less.", "Only the nearest neighbours are listed, so longer bonds may be left out.", "Every value leaves out spin–orbit coupling, which in r²SCAN+rVV10 narrows the host's gap by 0.14 eV (26%).", "The host was relaxed with its symmetry kept. On a coarser k-mesh that both codes took, VASP's gap with the supercell's PAW files differs from our DFT code's in HSE06 by −0.042 eV (−5.5%), and in DD-RSH-CAM by −0.019 eV (−3.1%). The conduction-band bottom is set by our DFT code's gap, so depths below it from VASP's cells would change by as much against VASP's own.", "DD-RSH-CAM's share of exact exchange comes from the electronic permittivity in r²SCAN, and wasn't made self-consistent. Fitted to the screening in the random-phase approximation on r²SCAN's bands, its inverse range is 1.20 Å⁻¹.", "The search can miss a lower structure. In the quickest 59 settled defects of a random sample, twelve further random starting structures at each charge that they held lowered the least energy at some Fermi level by over 0.1 eV in 8, in r²SCAN's first supercell, and by up to 1.3 eV (26% of that gap). This record's search had no such random structures.", "These energies are the first supercell's alone, at one k-point. ", "To scale any error here, 0.1 eV is 13% of this crystal's gap in HSE06. The tests and other runs of ours that the methods' notes cite mostly used earlier builds of the programs."], "on r²SCAN+rVV10": ["The band edges are HSE06's, by our DFT code, 0.8 eV apart, with the top placed by VASP. Aligned by the mean electrostatic potential, HSE06's valence-band top lies 0.15 eV below r²SCAN+rVV10's, and its conduction-band bottom 0.09 eV above r²SCAN+rVV10's, whose gap is 0.52 eV with the supercell's settings. Unless it is said below, a deep level stays put while those edges move, so its depth changes by that edge's shift.", "The defect's levels aren't settled, since at a charge of −2 and −3 a rearrangement reached the far half of the cell. Started from the same rearrangement, the perfect supercell gains nothing that matters in PBEsol, so the rearrangement is the defect's own, and reaches too far for this cell.", "The study goes on without counting those runs of the defect, so none of the numbers below is settled. As the Fermi level rises through the gap, the defect's charge goes from +3 to −1. (+3/−1) lies 0.31 eV above the valence-band top and 0.45 eV below the conduction-band bottom. It takes more than one electron at once (negative U), and there the charge +2 lies 0.16 eV higher, +1 lies 0.40 eV higher and 0 lies 0.21 eV higher.", "Formation energy, not settled: 1.21 eV with the Fermi level in mid-gap (0.35 eV at the valence-band top and 0.82 eV at the conduction-band bottom), under the conditions of growth that favour the defect most, with a chemical potential, counted from the element at 0 K, of 0.00 eV for P, in equilibrium with elemental P.", "At a charge of +2 the defect can capture a hole from the valence-band top, which frees 0.47 eV. Its luminescence isn't settled, since its levels aren't, so these numbers are only for information. The atoms then rearrange, by 24.9 amu^½ Å in mass-weighted distance, and give 0.16 eV to phonons, so the emission peaks at 0.30 eV. An atom moves by 1.5 Å or more, even to the nearest copy of the final structure. By the forces that set off that motion, the phonons' mean energy is 9 meV, and so the Huang–Rhys factor is 18. That makes the band 0.09 eV wide at half its height in the cold, and 0.22 eV at 300 K. The two states' parabolas cross 0.14 eV up, which is the classical barrier to capture without light. Any error in HSE06's gap passes into these energies. This capture is at the level (+3/+2), 0.47 eV above the valence-band top and 0.30 eV below the conduction-band bottom. That isn't among the levels above, since the state at a charge of +2 misses being stable by 0.16 eV where it comes nearest. In that state, with one unpaired electron and 45% of the atoms' spin on two Te, one P and one As, it has 1 As at 2.52 Å and 2 Te at 2.54 Å.", "At a charge of +3, +2, −1, −2 and −3 at least one starting structure didn't settle, or moved atoms too far out for this cell, and is left out. The search stops at a charge of +3, though the defect may have more electrons to lose. So a level may be missing, and the formation energy too high where the Fermi level is low.", "These further numbers aren't settled. Another state at a charge of −3 isn't counted, since a rearrangement reached the far half of the cell. If it is counted, then by r²SCAN+rVV10's own states, at +3, +2, +1, 0, −1, −2 and −3, the uncounted state at a charge of −3 misses being stable by 0.04 eV.", "The chemical potentials rest on energies at 0 K in r²SCAN+rVV10, by our DFT code, of the elements, the host and any competing phases, each relaxed within its symmetry and searched for lower magnetic states in small cells. Those phases were picked from lists of known and predicted crystals by earlier calculations and learned potentials' estimates, so one may have been missed. Unmeasured cells that seem to be only the host with a little of the guest weren't counted."], "on HSE06": ["The defect's levels aren't settled, since at a charge of −2 and −3 a rearrangement reached the far half of the cell. Started from the same rearrangement, the perfect supercell gains nothing that matters in PBEsol, so the rearrangement is the defect's own, and reaches too far for this cell. The study goes on without counting those runs of the defect, so none of the numbers below is settled.", "Our DFT code then relaxed the perfect cell and nine of the defect's structures in HSE06, on the same lattice but without dispersion forces. The perfect cell's atoms moved by up to 0.03 Å, which gained 0.08 eV, and the defect's structures were given the same moves beforehand. The valence-band top and the gap of 0.73 eV are HSE06's by our DFT code for the crystal's own cell, whose atoms were relaxed likewise, but on a k-mesh and with its symmetry kept. That narrowed the gap by 0.03 eV.", "At each structure's end our DFT code searched for a lower electronic state, with the net spin free. The atoms were held in that search, so it can miss a state that is lower only once they have moved. For the states that count it found none more than 0.03 eV lower.", "At a charge of +2 the defect was also relaxed from the structure and spin that it has in DD-RSH-CAM, which gave no clearly lower state that it holds tightly.", "As the Fermi level rises through the gap, the defect's charge goes from +3 to −1. (+3/−1) isn't settled: at a charge of +1, a further electron may well be held like the one before it, but this method can't show by how much. The charge of −1 may not be stable at all, since the state at a charge of +1 may lie lower.", "Counting from the valence-band top, the study from r²SCAN+rVV10's energies, in HSE06's gap of 0.76 eV on r²SCAN's structure, has (+3/−1) at 0.31 eV.", "The defect's own relaxation in HSE06 gained 0.04 eV at +3, 0.25 eV at +2, 0.04 eV at +1, 0.02 eV at 0, 0.04 eV at −1 and 0.12 eV at −2.", "At a charge of +2 the defect can capture a hole from the valence-band top, which frees 0.40 eV. Its luminescence isn't settled, since its levels aren't, so these numbers are only for information. The atoms then rearrange, by 27.8 amu^½ Å in mass-weighted distance, and give 0.30 eV to phonons, so the emission peaks at 0.10 eV. An atom moves by 1.5 Å or more, even to the nearest copy of the final structure. By the forces that set off that motion, the phonons' mean energy is 8 meV, and so the Huang–Rhys factor is 36. That makes the band 0.12 eV wide at half its height in the cold, and 0.29 eV at 300 K. The two states' parabolas cross 0.01 eV up, which is the classical barrier to capture without light. Any error in HSE06's gap passes into these energies. This capture is at the level (+3/+2), 0.40 eV above the valence-band top and 0.33 eV below the conduction-band bottom. That isn't among the levels above, since the state at a charge of +2 misses being stable by 0.06 eV where it comes nearest. In that state, with one unpaired electron and 37% of the atoms' spin on one Te and one As, it has 1 As at 2.30 Å and 2 Te at 2.49 Å, and two Te have formed a bond of 3.19 Å.", "At a charge of +3, +2, −1, −2 and −3 at least one starting structure didn't settle, or moved atoms too far out for this cell, and is left out. The search stops at a charge of +3, though the defect may have more electrons to lose. So a level may be missing where the Fermi level is low.", "These further numbers aren't settled. A state at a charge of −3 isn't counted, since a rearrangement reached the far half of the cell before the hybrid's own relaxation. A state at a charge of −3 isn't counted, since in the hybrid even the atoms far from the defect moved a long way. If they are counted, then by HSE06's own states, at +3, +2, +1, 0, −1, −2 and −3, (+3/−1) lies 0.34 eV above the valence-band top, (+2/+1) lies 0.12 eV inside the conduction band, the uncounted state at a charge of −3 misses being stable by 0.08 eV and the uncounted state at a charge of −3 misses being stable by 0.80 eV."], "on DD-RSH-CAM": ["The defect's levels aren't settled, since at a charge of −2 and −3 a rearrangement reached the far half of the cell. Started from the same rearrangement, the perfect supercell gains nothing that matters in PBEsol, so the rearrangement is the defect's own, and reaches too far for this cell. The study goes on without counting those runs of the defect, so none of the numbers below is settled.", "Our DFT code then relaxed the perfect cell and nine of the defect's structures in DD-RSH-CAM, on the same lattice but without dispersion forces. The perfect cell's atoms moved by up to 0.02 Å, which gained 0.01 eV, and the defect's structures were given the same moves beforehand. The valence-band top and the gap of 0.60 eV are DD-RSH-CAM's by our DFT code for the crystal's own cell, whose atoms were relaxed likewise, but on a k-mesh and with its symmetry kept. That hardly changed the gap. DD-RSH-CAM's share of exact exchange falls from 100% at short range to 3% at long range, which is the inverse of the crystal's electronic permittivity, and is half way between at 0.4 Å.", "At each structure's end our DFT code searched for a lower electronic state, with the net spin free. The atoms were held in that search, so it can miss a state that is lower only once they have moved. For the states that count it found none more than 0.03 eV lower.", "At a charge of +2 the defect was also relaxed from the structure and spin that it has in HSE06, which gave the state that counts, whose gain on relaxing is from there.", "As the Fermi level rises through the gap, the defect's charge goes from +3 to −1. (+3/−1) lies 0.22 eV above the valence-band top and 0.38 eV below the conduction-band bottom. It takes more than one electron at once (negative U), and there the charge +2 lies 0.09 eV higher, +1 lies 0.39 eV higher and 0 lies 0.11 eV higher.", "Counting from the valence-band top, the study from r²SCAN+rVV10's energies, in HSE06's gap of 0.8 eV, has (+3/−1) at 0.31 eV. That puts (+3/−1) 0.45 eV below HSE06's conduction-band bottom.", "The defect's own relaxation in DD-RSH-CAM gained 0.01 eV at +3, 0.03 eV at +2, 0.03 eV at +1, 0.02 eV at 0, 0.04 eV at −1, 0.04 eV at −2 and 0.04 eV at −3.", "At a charge of +2 the defect can capture a hole from the valence-band top, which frees 0.32 eV. Its luminescence isn't settled, since its levels aren't, so these numbers are only for information. The atoms then rearrange, by 27.8 amu^½ Å in mass-weighted distance, and give 0.24 eV to phonons, so the emission peaks at 0.08 eV. An atom moves by 1.5 Å or more, even to the nearest copy of the final structure. By the forces that set off that motion, the phonons' mean energy is 7 meV, and so the Huang–Rhys factor is 33. That makes the band 0.10 eV wide at half its height in the cold, and 0.26 eV at 300 K. The two states' parabolas cross 0.01 eV up, which is the classical barrier to capture without light. Any error in DD-RSH-CAM's gap passes into these energies. This capture is at the level (+3/+2), 0.32 eV above the valence-band top and 0.29 eV below the conduction-band bottom. That isn't among the levels above, since the state at a charge of +2 misses being stable by 0.09 eV where it comes nearest. In that state, with one unpaired electron and 33% of the atoms' spin on one Te and one As, it has 1 As at 2.32 Å and 2 Te at 2.51 Å, and two Te have formed a bond of 3.18 Å.", "At a charge of +3, +2, −1, −2 and −3 at least one starting structure didn't settle, or moved atoms too far out for this cell, and is left out. That near the valence-band top, and at so high a charge, (+3/−1) may not lie in the gap at all, given the error of the correction for the cell's size. The search stops at a charge of +3, though the defect may have more electrons to lose. So a level may be missing where the Fermi level is low.", "These further numbers aren't settled. Another state at a charge of −3 isn't counted, since a rearrangement reached the far half of the cell before the hybrid's own relaxation. If it is counted, then by DD-RSH-CAM's own states, at +3, +2, +1, 0, −1, −2 and −3, the uncounted state at a charge of −3 misses being stable by 0.17 eV."]}, "run_times": ["HSE06 single point, with a search for lower states, in our DFT code, 2 runs (50 to 51 atoms): 176 to 183 s each on 8 vCPUs (AMD EPYC, Intel Xeon).", "HSE06 relaxation, with a search for lower states, in our DFT code, 12 runs (50 to 51 atoms): 180 to 5,610 s each on 8 vCPUs (AMD EPYC, Intel Xeon).", "HSE06 band edges of the host in our DFT code (10 atoms): 23 s on 16 vCPUs (AMD EPYC).", "HSE06 relaxation of the host's own cell in our DFT code (10 atoms): 131 s on 8 vCPUs (Intel Xeon).", "HSE06 band edges of the host in our DFT code (10 atoms): 117 s on 8 vCPUs (Intel Xeon).", "DD-RSH-CAM single point, with a search for lower states, in our DFT code, 2 runs (50 to 51 atoms): 158 to 211 s each on 8 vCPUs (AMD EPYC).", "DD-RSH-CAM relaxation, with a search for lower states, in our DFT code, 12 runs (50 to 51 atoms): 169 to 3,902 s each on 8 vCPUs (AMD EPYC, Intel Xeon).", "DD-RSH-CAM band edges of the host in our DFT code (10 atoms): 25 s on 16 vCPUs (AMD EPYC).", "DD-RSH-CAM relaxation of the host's own cell in our DFT code (10 atoms): 118 s on 8 vCPUs (Intel Xeon).", "DD-RSH-CAM band edges of the host in our DFT code (10 atoms): 53 s on 8 vCPUs (AMD EPYC)."]}